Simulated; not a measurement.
{"formula": "BaSi6", "space_group": "Cmcm", "property": "optical response and colour of a metal", "method": {"name": "r²SCAN", "program": "dft", "known_error": "In our tests on 21 metals, its reflectance near 633 nm missed the measured one by 4 percentage points in the median, but by 19 to 28 in copper, TiN and AuAl₂, and in an earlier test by 38 in VN."}, "notes": ["The spectrum is that of independent particles, without local fields or spin–orbit coupling. The free electrons' damping isn't calculated, but taken as 0.1 eV. The transitions between bands are smeared by 0.1 eV, and their lifetimes, which would smooth peaks and dips, are left out.", "A reflectance is a flat surface's at normal incidence, and the colour is that of its mirror reflection in daylight. They and ε are means over polarisations. The film is free-standing and has that mean ε, and the sunlight is AM1.5G. The sphere is far smaller than the wavelength, and a value for a range is a mean over photon energy. The dip is the lowest clear local minimum from 390 to 750 nm, and its place is only rough.", "The lowest plasmon is taken as the first energy at which ε₁ rises through zero with an ε₂ under 2, or under 5 if that zero is sharp. The strongest peak of energy loss can lie far higher. Over 8 eV ε₁ often grazes zero, so the plasmon can be many eV wide, and another zero could have counted. Its energy hasn't been tested against measurement.", "The remaining notes are on the crystal's structure and ground state.", "The measured crystal that matches it was made under high pressure, and may be only metastable at normal pressure."], "structure": {"cell": {"a": 4.448, "b": 10.472, "c": 12.054}, "sites": [["Ba", "4c", 0, 0.2214, 0.25], ["Si", "8f", 0, 0.0615, 0.6482], ["Si", "8f", 0, 0.2538, 0.538], ["Si", "8f", 0, 0.4771, 0.5971]], "relaxed_in": "r²SCAN", "starting_structure": "a measured one from the Crystallography Open Database"}, "values": {"unscreened_plasma_energy_of_free_electrons_eV": 4.37, "least_unscreened_plasma_energy_over_polarisations_eV": 2.32, "polarisation_of_plasmon_and_onset": "along a", "lowest_plasmon_eV": 13.99, "interband_onset_eV": null, "reflectance_percent": {"450 nm": 52, "550 nm": 44, "633 nm": 40, "650 nm": 40}, "permittivity_at_633_nm": {"ε1": 14, "ε2": 9.9}, "dip_in_reflectance": {"wavelength_nm": 630, "reflectance_percent": 40}, "interband_ε2": {"0.5 eV": 31, "0.75 eV": 23, "1 eV": 13, "1.25 eV": 8.2, "1.5 eV": 8.6, "2 eV": 9.9, "3 eV": 30, "5 eV": 11}, "colour_CIELAB": {"L*": 72, "a*": -1, "b*": -9, "C*": 9}, "sunlight_absorbed_by_an_opaque_piece_percent": 50, "daylight_through_a_10_nm_film_percent": 27, "width_of_hyperbolic_range_eV": 0.51, "absorption_of_a_small_sphere_in_water_um2_per_um3": {"400 to 700 nm": 7.2, "700 to 1350 nm": 5.1}, "mean_interband_ε2_from_800_to_2500_nm": 15}, "ground_state": {"method": "r²SCAN", "program": "dft", "energy_above_hull_meV_per_atom": 104, "magnetic_order": "none"}, "notes_on_the_results": {"notes": ["The free electrons' plasma energy is 4.37 eV (6.7 along a, 2.6 along b and 2.3 along c). The plasmon is given for light polarised along a, where the crystal conducts best. That polarisation's ε₁ first rises through zero at 1.85 eV, but with an ε₂ of 7.3 that is too damped to count as a plasmon. The lowest zero that is sharp, or has little loss, is the plasmon at 13.99 eV.", "Up to 8 eV, the mean ε₂ of the transitions between bands has a local peak of 30 at 3.1 eV. For light polarised along a, the ε₂ of the transitions between bands is already over 1 at 0.3 eV, the lowest energy that is looked at, so no onset is given. A clear window, in which it stays under 1 just above the plasmon, is looked for only where the plasmon lies under 5 eV.", "At 633 nm, by axis, ε is 3.4 + 7.8i along a, 22 + 12i along b and 16 + 10i along c. Depending on the polarisation, it reflects 32% along a, 46% along b and 41% along c, a contrast of 13 points by the unrounded values.", "Between 0.5 and 5 eV, a small sphere of it in water absorbs with its most prominent peak at 1.77 eV, where its cross-section for each volume is 11 μm² per μm³ and ε is −2.7 + 7.3i for the polarisation that absorbs most. By 5 eV that cross-section has risen further, to 40. The sphere's plasmon needs ε₁ near −3.5 and a small ε₂.", "From 1.09 eV to 1.60 eV the crystal is hyperbolic: ε₁ is negative for one polarisation and positive for another, and in both larger in size than ε₂. The loss matters least at 1.25 eV, where ε is −22 + 12i along a, 13 + 8.8i along b and 12 + 6.7i along c. Its lower end is set by the positive ε₁, and just beyond it ε is 8.0 + 8.3i along c. Its upper end is set by the negative ε₁, and just beyond it ε is −8.7 + 8.9i along a."]}, "run_times": {"this_property": ["r²SCAN single point with independent-particle optics (14 atoms, 240 k-points, 91 empty bands): 20 min on 4 vCPUs (AMD EPYC)."]}}